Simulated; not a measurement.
{"formula": "C10H10BrF6N2P", "space_group": "P2_1/c", "property": "relaxed structure and formation energy", "method": {"name": "r²SCAN+rVV10", "program": "dft", "known_error": "On molecular and organic crystals with hydrogen in our tests, none with a Hubbard U, it put 14 formation energies 0.1 eV per atom below their measured enthalpies, and made volumes 5% too small, on average. Its competing phases and elements may have used any of our builds. Put on one zero, their energies agreed within 0.13 meV per atom in nine of ten, but about one magnetic run in fifty ended in another state."}, "notes": ["The hull is built from a list of measured and predicted phases of these elements, in the same method. Most of those were relaxed by a learned potential and then loosely by DFT, which in a few left the potential's cell as it was.", "The formation energy leaves out zero-point energy, which matters with so much hydrogen.", "The cohesive energy is relative to free atoms, and not to free molecules.", "An organic compound can lie far above the hull and still keep, since its bonds change only over high barriers.", "The groups are judged by their atoms' distances, and leave out bonds to metals.", "A label such as C1 counts that element's sites, in the structure's order.", "Our list of phases has no other structure of this formula, so none was compared.", "In a crystal of molecules, the gap in r²SCAN+rVV10 was typically 35 to 45% narrower than by G₀W₀ in our tests."], "values": {"formation_energy_eV_per_atom": -0.696, "energy_above_hull_meV_per_atom": 221, "cohesive_energy_eV_per_atom": 4.71, "band_gap_eV": 3.95, "gap_is_direct": true, "least_direct_gap_eV": 3.95, "density_g_per_cm3": 1.97, "volume_Å3_per_atom": 10.75, "magnetic_order": "none", "covalent_groups_of_non_metals_per_formula_unit": {"C10H10BrN2": 1, "PF6": 1}, "dimensions_of_bonding": 0, "is_polar": false, "nearest_neighbours_Å": {"C–H": 1.08, "C–N": 1.34, "P–F": 1.62, "N–Br": 2.1}, "neighbours": {"C1 and C2": "1 H at 1.08 Å, 1 N at 1.34 Å and 1 C at 1.38 to 1.39 Å (N–C–C 120 to 121°)", "C3, C4 and C5": "1 H at 1.08 Å and 2 C at 1.38 to 1.39 Å (C–C–C 119°)", "H1, H2, H3, H4 and H5": "1 C at 1.08 Å", "P": "6 F at 1.62 Å", "N": "2 C at 1.34 Å (122° apart) and 1 Br at 2.10 Å", "Br": "2 N at 2.10 Å (180° apart)", "F1, F2 and F3": "1 P at 1.62 Å"}, "lowest_mixture_of_other_formulas": [{"formula": "C", "share_of_atoms": 0.317}, {"formula": "PNH3F5", "space_group": "P2_1/c", "share_of_atoms": 0.25, "formation_energy_eV_per_atom": -1.989, "structure_is_from": "the Materials Project"}, {"formula": "NH4Br", "space_group": "P-43m", "share_of_atoms": 0.2, "formation_energy_eV_per_atom": -0.6, "structure_is_from": "the Materials Project"}, {"formula": "NH4(HF)3F", "space_group": "R3c", "share_of_atoms": 0.1, "formation_energy_eV_per_atom": -1.365, "structure_is_from": "the Materials Project"}, {"formula": "CH4", "space_group": "I-43m", "share_of_atoms": 0.083, "formation_energy_eV_per_atom": -0.258, "structure_is_from": "the Materials Project"}, {"formula": "PF5", "space_group": "P6_3/mmc", "share_of_atoms": 0.05, "formation_energy_eV_per_atom": -2.827, "structure_is_from": "the Materials Project"}], "energy_above_that_mixture_meV_per_atom": 221}, "structure": {"cell": {"a": 6.688, "b": 10.445, "c": 9.234, "beta": 91.87}, "sites": [["C", "4e", 0.3249, 0.1967, 0.4815], ["C", "4e", 0.3681, 0.0206, 0.3304], ["C", "4e", 0.3825, 0.684, 0.16], ["C", "4e", 0.4518, 0.5679, 0.2156], ["C", "4e", 0.4964, 0.7497, 0.061], ["H", "4e", 0.2399, 0.7217, 0.1926], ["H", "4e", 0.2294, 0.2421, 0.5588], ["H", "4e", 0.3036, 0.5682, 0.791], ["H", "4e", 0.3669, 0.5142, 0.2927], ["H", "4e", 0.4476, 0.6596, 0.516], ["P", "2a", 0, 0, 0], ["N", "4e", 0.2625, 0.0845, 0.4272], ["Br", "2c", 0, 0, 0.5], ["F", "4e", -0.0029, 0.1062, 0.8726], ["F", "4e", 0.0288, 0.6117, 0.3811], ["F", "4e", 0.241, 0.0149, 0.0184]], "relaxed_in": "r²SCAN+rVV10", "before_relaxation": {"source": "a measured one from the Crystallography Open Database", "space_group": "P2_1/c", "cell": {"a": 6.68, "b": 10.66, "c": 9.623, "beta": 90.93}, "sites": [["C", "4e", 0.3254, 0.1918, 0.4804], ["C", "4e", 0.3663, 0.023, 0.3311], ["C", "4e", 0.3848, 0.6827, 0.1606], ["C", "4e", 0.4548, 0.5707, 0.2151], ["C", "4e", 0.4965, 0.7446, 0.0622], ["H", "4e", 0.2573, 0.7124, 0.1928], ["H", "4e", 0.2585, 0.2246, 0.5493], ["H", "4e", 0.3042, 0.5476, 0.7921], ["H", "4e", 0.3945, 0.5321, 0.2875], ["H", "4e", 0.4409, 0.6875, 0.5258], ["P", "2a", 0, 0, 0], ["N", "4e", 0.2616, 0.083, 0.4277], ["Br", "2c", 0, 0, 0.5], ["F", "4e", 0.0013, 0.099, 0.8752], ["F", "4e", 0.028, 0.612, 0.3911], ["F", "4e", 0.2386, 0.0136, 0.0164]]}}, "measured": ["Measured at 150 K: a = 6.680 Å, b = 10.660 Å, c = 9.623 Å and β = 90.93° (Kim et al., Crystal Growth & Design, 2014; COD 4512322). The relaxed volume is 5.9% smaller. In the measured cell, the relaxed fractional coordinates put every atom but H within 0.10 Å of its measured place, and every H within 0.32 Å. A measured place of H is often rough, above all where it was found with X-rays, which hardly see H and put it too near the atom that it is bonded to."], "notes_on_the_results": {"notes": ["DFT reaches this structure both by itself and after a learned potential has taken the relaxation's first steps. No distortion of lower symmetry was looked for, except any that an order of spins or orbitals brings, so the crystal may be unstable against one.", "Its volume ends 6% smaller than in the measured structure from which it began. The calculation leaves out thermal and zero-point expansion.", "The strongest bonds, judged by their lengths, form separate C₁₀H₁₀N₂Br and PF₆ groups, and the shortest contact between those is H–F at 2.29 Å. Between atoms other than H it is C–F at 2.98 Å.", "The formation energy is relative to graphite, H₂ molecules, black P (measured enthalpies usually start from red P or else from white P, which lies higher), N₂ molecules, solid Br₂ and F₂ molecules.", "No moments survive from a start with parallel spins.", "The band gap is direct, at Γ."]}, "run_times": {"relaxation_and_ground_state": ["The learned potential PET-MAD, first guess at the structure, which DFT may not use (60 atoms): 43 s on 4 vCPUs (AMD EPYC).", "r²SCAN+rVV10 single point, 2 runs (60 atoms, 16 k-points, spin-polarised): 14 to 45 s each on 16 vCPUs.", "r²SCAN+rVV10 relaxation, 4 runs (60 atoms): from 14 s (60 k-points, 2 steps) to 27 s (12 k-points, 8 steps) on 16 vCPUs, summing to 88 s.", "r²SCAN+rVV10 single point with band energies, 2 runs (60 atoms, 16 k-points): 9 s (bands at 5 k-points) and 31 s (bands at 68 k-points) on 16 vCPUs (AMD EPYC).", "Together these used 53 vCPU-minutes."]}}